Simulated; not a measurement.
{"property": "binding energies and charge levels of a defect pair", "host": "4H-SiC", "formula": "SiC", "space_group": "P6_3mc", "defect": "P on a site of Si next to an interstitial F", "symbol": "P_Si–F_i", "method": "The defects' values and the gaps are calculated by DFT, and not measured. The main ones are the hybrid HSE06's, with r²SCAN's beside them where those were obtained. The program is the DFT code, a plane-wave PAW code, at 420 eV, with one mean-value k-point in each supercell. In every functional the cell is held at r²SCAN's lattice, and the host's sites and the distances between them are r²SCAN's. At each charge r²SCAN relaxed many starts in the small cell (sites, bonds made or broken, spins and random moves), and the best of those in the main cell. HSE06 then relaxed the best few at the charges that might be stable, with further starts where a carrier might settle on one atom. In the main cell the lowest states' energies add r²SCAN's change from that k-point to a 2×2×2 mesh. Charged cells have Kumagai and Oba's correction (Phys. Rev. B 89, 195205), by our own code, with the static permittivity. Band edges are the perfect crystal's in the same functional, a hybrid's from a coarse mesh plus r²SCAN's change to a fine one, and they aren't shifted to the measured gap. As a check of the size, r²SCAN's lowest structures were relaxed again in the large cell. There is no spin–orbit coupling, dispersion term or vibrational energy. Each run's spin is collinear and fixed. Open shells with no net spin were tried only on dangling bonds in a covalent crystal, or where some moments had turned over by themselves. Holes on separate anions were mostly tried only with parallel spins, so their net spin is undecided.", "known_error": "Against 60 measured levels of pairs, most of them in Si and none a deep one in an oxide, this method's HSE06 missed by 0.09 eV on average and by at most 0.42, so close levels or spins may be in the wrong order, and 14 of the 60 came out metastable or at or beyond a band's edge. Against 18 measured binding energies HSE06 missed by 0.21 eV on average and by at most 0.74, nearly always binding too strongly. Other functionals' values weren't checked against measurements. Levels in wide-gap oxides and nitrides are probably less sure, since they move with the share of exact exchange. The large cell moved about 95% of r²SCAN's levels and bindings by 0.09 eV or less, though it tends to move a layered host's further. Searching 61 defects again, with three times the random moves, found a lower state in HSE06 for 5 of them, by 0.2 to 0.5 eV, and at 7 of 183 stable charges.", "definitions": "The two parts are nearest neighbours of their kinds of site, and an interstitial lies beside its partner or on an atom beside it. A binding energy is the separate parts' energy less the pair's, so it's positive where they attract. At a fixed charge the parts share it in the cheapest way that their counted states allow, which may leave a hole (h⁺) or an electron (e⁻) to the crystal. At a given Fermi level each has its own stable charge, and electrons come and go at that level. A neutral defect is the lowest of its neutral state and its charged ones with their carriers given to the crystal, at the band's edge or self-trapped. Each charge has the lowest sites, shape and spin that were found for it, so a level may join states on unlike sites. Levels are thermodynamic. Stable charges, structures and unlabelled values are HSE06's. A level at or just beyond an edge is of a localised state, and may lie inside the real gap, above all where HSE06's is too narrow. Another functional's values are for the same charges, from its own valence band, and may lie outside its own gap. They're left out where no such state was obtained in it, or its lowest isn't counted. A state isn't counted if a carrier has over 30% of its weight spread on the far half of the atoms, so shallow, hydrogen-like levels are missing, and such a donor or acceptor shows as charged across the gap. Nor is one in which the host breaks down at an extreme charge, by joining its anions with more holes than the parts bring or by further atoms leaving their sites, though most that have a milder charge's shape do count, as do most pairs with v_O at +2. Such states weren't searched in full. A state's energy is its cell's less the perfect cell's, with its electrons exchanged at the valence band's top and no reservoir for its atoms. Its nearest atoms are in Å from its middle. An atom's moment is the spin in its share of the cell, which can be a neighbour's dangling bond's. A small v is a vacancy.", "notes_with_values_in_HSE06_unless_they_name_another_method": [], "band_gap_eV": {"HSE06": 3.14, "r2SCAN": 2.6}, "binding_energies": {"at_fixed_charge": [{"reaction": "P_Si(+1) + F_i(+1) → P_Si–F_i(+2)", "binding_eV": {"HSE06": -0.4, "r2SCAN": -0.4, "r2SCAN_in_the_large_cell": -0.39}}, {"reaction": "P_Si(+1) + F_i(-1) → P_Si–F_i(0)", "binding_eV": {"HSE06": 0.37, "r2SCAN": 0.37, "r2SCAN_in_the_large_cell": 0.37}}], "by_fermi_level_in_HSE06": [{"fermi_level": "the valence band's top", "reaction": "P_Si(+1) + F_i(+1) → P_Si–F_i(+2)", "binding_eV": {"HSE06": -0.4}}, {"fermi_level": "mid-gap", "reaction": "P_Si(+1) + F_i(-1) → P_Si–F_i(0)", "binding_eV": {"HSE06": 0.37}}, {"fermi_level": "the conduction band's bottom", "reaction": "P_Si(+1) + F_i(-1) → P_Si–F_i(0)", "binding_eV": {"HSE06": 0.37}}], "between_neutral_defects_in_HSE06": {"binding_eV": {"HSE06": 3.51}, "with_their_carriers_in_the_crystal": ["P_Si(+1)", "F_i(-1)"]}}, "stable_charges_in_HSE06": [2, 0], "charge_transition_levels": [{"transition": "(+2/0)", "above_valence_band_eV": {"HSE06": 0.55, "r2SCAN": 0.11, "r2SCAN_in_the_large_cell": 0.13}, "below_conduction_band_in_HSE06_eV": 2.59}], "levels_of_metastable_charges_between": [{"transition": "(+2/+1)", "above_valence_band_eV": {"HSE06": 1.41, "r2SCAN": 0.85}, "below_conduction_band_in_HSE06_eV": 1.73}], "parts_alone": {"P_Si": {"stable_charges_in_HSE06": [1], "charge_transition_levels": []}, "F_i": {"stable_charges_in_HSE06": [1, -1], "charge_transition_levels": [{"transition": "(+1/-1)", "above_valence_band_eV": {"HSE06": 0.94, "r2SCAN": 0.5, "r2SCAN_in_the_large_cell": 0.51}, "below_conduction_band_in_HSE06_eV": 2.2}]}}, "states": [{"method": "HSE06, with r²SCAN's change to the finer mesh in its energy", "charge": 2, "stable_for_fermi_levels_eV": [0.0, 0.55], "net_spin_μB": 0, "structure": "One F lies 0.98 Å from a 4-fold site of C, with 1 C at 1.43 Å and 1 Si at 1.71 Å. One P lies on a 4-fold site of Si, with 4 C at 1.79 to 1.82 Å. Those two atoms are 2.49 Å apart. Of the host's other atoms, these have drawn apart: C–Si from 1.89 to 3.08 Å.", "energy_eV": {"HSE06": -924.562}, "of_which_Kumagai_Oba_correction_eV": 0.783, "nearest_atoms": ["F 0.70 0.60 -0.84", "P -0.70 -0.60 0.84", "C 0.85 0.30 0.55", "Si 0.90 0.35 -2.52", "C -0.66 -0.57 2.63", "C -0.63 -2.25 0.11", "C -2.09 0.30 0.10", "C -0.70 1.26 -2.61", "Si 0.90 2.20 0.89", "C 2.49 1.25 -2.55"], "next_state_found": {"method": "HSE06, with r²SCAN's change to the finer mesh in its energy", "higher_by_eV": {"HSE06": 0.04}, "net_spin_μB": 0, "structure": "One F lies between the sites, with 1 C at 1.47 Å and 1 Si at 1.68 Å. One P lies on a 4-fold site of Si, with 4 C at 1.81 to 1.85 Å. Those two atoms are 2.99 Å apart. Of the host's other atoms, these have drawn apart: C–Si from 1.89 to 3.06 Å."}}, {"method": "HSE06, with r²SCAN's change to the finer mesh in its energy", "charge": 1, "stable_for_fermi_levels_eV": null, "net_spin_μB": 1, "structure": "One F lies between the sites, with 1 Si at 1.63 Å and 1 C at 2.02 Å. One P lies on a 4-fold site of Si, with 4 C at 1.77 to 1.84 Å. Those two atoms are 2.44 Å apart. Of the host's other atoms, these have drawn apart: Si–C from 1.89 to 2.92 Å. Its largest moments, in μB, are 0.67 on C.", "energy_eV": {"HSE06": -923.149}, "of_which_Kumagai_Oba_correction_eV": 0.227}, {"method": "HSE06, with r²SCAN's change to the finer mesh in its energy", "charge": 0, "stable_for_fermi_levels_eV": [0.55, 3.14], "net_spin_μB": 0, "structure": "One P lies on a 4-fold site of Si, with 4 C at 1.82 to 1.84 Å. One F lies between the sites, with 3 Si at 1.86 to 1.88 Å and 6 C at 2.24 to 2.29 Å. Those two atoms are 2.59 Å apart.", "energy_eV": {"HSE06": -923.457}, "of_which_Kumagai_Oba_correction_eV": 0, "nearest_atoms": ["P 0.00 0.89 0.94", "F 0.00 -0.89 -0.94", "C 0.00 2.60 0.32", "C 0.00 0.89 2.76", "C -1.54 0.06 0.37", "C 1.55 0.06 0.38", "Si -1.51 -0.02 -1.61", "Si 1.51 -0.02 -1.60", "Si 0.00 -2.66 -1.59", "C 0.00 -2.75 0.35", "C 0.00 0.96 -2.29", "C 1.61 -1.83 -2.28", "C -1.61 -1.83 -2.28", "Si -1.53 -1.80 0.94", "Si 1.53 -1.80 0.94"], "next_state_found": {"method": "HSE06, with r²SCAN's change to the finer mesh in its energy", "higher_by_eV": {"HSE06": 0.19}, "net_spin_μB": 0, "structure": "One P lies on a 4-fold site of Si, with 4 C at 1.82 to 1.88 Å and 1 F at 1.96 Å. One F lies between the sites, with 2 Si at 1.84 Å, 1 P at 1.96 Å and 6 C at 2.24 to 2.28 Å. Those two atoms are 1.96 Å apart."}}], "search": {"charges_tried": [-2, -1, 0, 1, 2, 3, 4], "r2SCAN_relaxations_in_the_small_cell": 449, "r2SCAN_relaxations_in_the_main_cell": 28, "HSE06_relaxations": 10}, "host_crystal": {"lattice": "relaxed in r²SCAN", "primitive_cell_Å": ["3.0775 0.0000 0.0000", "-1.5388 2.6652 0.0000", "0.0000 0.0000 10.0765"], "atoms_Å": ["Si 0.0000 0.0000 10.0762", "Si 0.0000 0.0000 5.0380", "Si 0.0000 1.7768 2.5194", "Si 1.5388 0.8884 7.5577", "C 0.0000 0.0000 1.8885", "C 0.0000 0.0000 6.9268", "C 0.0000 1.7768 4.4143", "C 1.5388 0.8884 9.4526"], "static_permittivity_in_r2SCAN_xx_yy_zz": [9.7, 9.7, 10.4], "supercells": {"small": {"atoms": 96, "nearest_image_Å": 10.7}, "main": {"atoms": 160, "nearest_image_Å": 12.3, "matrix": [[0, 4, 0], [2, -1, -1], [-5, -2, 0]], "k_point": [0.188, 0.145, 0.25]}, "large": {"atoms": 320, "nearest_image_Å": 15.9}}}, "run_times": ["search of many r²SCAN relaxations, four at a time, in the small cell, 11 runs (96 to 97 atoms): 518 to 1,334 s each on 16 vCPUs (AMD EPYC, Intel Xeon).", "r²SCAN relaxation, in the main cell, 29 runs: 28 to 164 s each on 8 vCPUs (AMD EPYC, Intel Xeon).", "HSE06 band edges, in the primitive cell (8 atoms): 8 s on 32 vCPUs (AMD EPYC).", "r²SCAN band edges, in the primitive cell, 2 runs (8 atoms): 6 to 10 s each on 32 vCPUs (AMD EPYC).", "HSE06 relaxation, in the main cell, 11 runs: 5 to 12 s each on one H100.", "r²SCAN single point, in the main cell on 2×2×2 k-points, 19 runs: 30 to 96 s each on 16 vCPUs (AMD EPYC).", "r²SCAN single point, in the main cell, 8 runs: 22 to 47 s each on 8 vCPUs (AMD EPYC).", "r²SCAN relaxation, in the large cell: 31 s on 32 vCPUs (AMD EPYC).", "r²SCAN relaxation, in the large cell, 2 runs: 5 s each on one H100."]}